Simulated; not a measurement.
{"formula": "Rh2Ir9Pt", "space_group": "P4/mmm", "property": "optical response and colour of a metal", "method": {"name": "r²SCAN", "program": "dft", "known_error": "In our tests on 21 metals, its reflectance near 633 nm missed the measured one by 4 percentage points in the median, but by 19 to 28 in copper, TiN and AuAl₂, and in an earlier test by 38 in VN."}, "notes": ["The spectrum is that of independent particles, without local fields or spin–orbit coupling. The free electrons' damping isn't calculated, but taken as 0.1 eV. The transitions between bands are smeared by 0.1 eV, and their lifetimes, which would smooth peaks and dips, are left out.", "A reflectance is a flat surface's at normal incidence, and the colour is that of its mirror reflection in daylight. They and ε are means over polarisations. The film is free-standing and has that mean ε, and the sunlight is AM1.5G. The sphere is far smaller than the wavelength, and a value for a range is a mean over photon energy.", "The lowest plasmon is taken as the first energy at which ε₁ rises through zero with an ε₂ under 2, or under 5 if that zero is sharp."], "values": {"unscreened_plasma_energy_of_free_electrons_eV": 8.95, "least_unscreened_plasma_energy_over_polarisations_eV": 8.67, "polarisation_of_plasmon_and_onset": "none, as they are those of the mean ε", "lowest_plasmon_eV": null, "interband_onset_eV": null, "reflectance_percent": {"450 nm": 77, "550 nm": 75, "633 nm": 77, "650 nm": 77}, "permittivity_at_633_nm": {"ε1": -27, "ε2": 37}, "interband_ε2": {"0.5 eV": 117, "0.75 eV": 71, "1 eV": 49, "1.25 eV": 42, "1.5 eV": 38, "2 eV": 34, "3 eV": 17, "5 eV": 5.1}, "plasmonic_quality_−ε1/ε2_at_633_nm": 0.73, "colour_CIELAB": {"L*": 90, "a*": 1, "b*": 0, "C*": 1}, "sunlight_absorbed_by_an_opaque_piece_percent": 19, "daylight_through_a_10_nm_film_percent": 9, "width_of_hyperbolic_range_eV": 0.0, "absorption_of_a_small_sphere_in_water_um2_per_um3": {"400 to 700 nm": 6.8, "700 to 1350 nm": 1.8}, "mean_interband_ε2_from_800_to_2500_nm": 58}, "structure": {"cell": {"a": 3.843, "c": 11.54}, "sites": [["Rh", "2g", 0, 0, 0.3336], ["Ir", "1c", 0.5, 0.5, 0], ["Ir", "2e", 0, 0.5, 0.5], ["Ir", "2h", 0.5, 0.5, 0.3344], ["Ir", "4i", 0, 0.5, 0.1696], ["Pt", "1a", 0, 0, 0]], "relaxed_in": "r²SCAN", "starting_structure": "a calculated one from the Alexandria database"}, "ground_state": {"method": "r²SCAN", "program": "dft", "energy_above_hull_meV_per_atom": 42, "magnetic_order": "none"}, "notes_on_the_results": {"notes": ["The free electrons' plasma energy is 8.95 eV (9.1 across c and 8.7 along c). The mean ε₁ first rises through zero at 7.81 eV, but with an ε₂ of 2.9 that is too damped to count as a plasmon. With such a loss a zero counts only if its width is under a fifth of its energy, and this one's width is 2.77 eV. The mean ε has no plasmon up to 24 eV.", "The mean ε₂ of the transitions between bands is already over 1 at 0.3 eV, the lowest energy that is looked at, so no onset is given.", "The absorption of a small sphere of it in water has no strong, clear peak between 0.5 and 5 eV, but rises to 47 μm² per μm³ by 5 eV. The sphere's plasmon needs ε₁ near −3.5 and a small ε₂."]}, "run_times": {"this_property": ["r²SCAN single point with independent-particle optics (12 atoms, 384 k-points, 192-point k-mesh for the optics, 221 bands, k·p interpolation between the k-points): 6.5 min on 4 vCPUs (Intel Xeon)."]}}